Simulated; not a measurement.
{"formula": "La8IrPd2", "space_group": "C2/m", "property": "orbital make-up of the electronic states", "method": {"name": "r²SCAN, with Löwdin's projections of the states", "program": "our DFT code", "known_error": "In our tests on 61 crystals, our DFT code and VASP agreed within 0.05 eV on a centre and 1 point on a share nine times in ten, but another choice of orbitals often changes a share by 10 to 60% of itself, and typically moves a centre by 0.1 eV, or by 0.3 for an early metal's d and 0.7 for a metal's p."}, "notes": ["Our DFT code projects the states on free atoms' orbitals, made orthogonal by Löwdin's method, and our own script averages over energy, so counts and shares are approximate.", "A shell's centre is the mean energy of the middle 80% of its filled states, over all its element's atoms, and its marks are the means around their 10% and 90% points. Its count includes its share of the bonds, so a formally empty shell has one too.", "Energies are from the Fermi level, and states are counted down to −12 eV, or −17 for La 5d. A shell may have gaps between its marks, so its centre is a mean and needn't be a level. Weight in a distant band can pull a mark far out, and the centre too.", "Densities of states are of both spins, and are converged to about 5%, except beside narrow peaks and in dips. Those at the Fermi level are averaged over about 0.1 eV, so beside a steep edge they take in its tail.", "The rest of the states lies in shells that aren't named, such as most elements' outer s, or in no orbital, as between the atoms. Most metals' empty p shells aren't projected on, so their neighbours' counts and shares take in part of that weight.", "The d shell of La is wide enough to take in part of the neighbours' states, so its weight in the filled states and at the Fermi level can be too high.", "The f shell of La is empty in the free atom, so its count is mixed in from other states, and its weight in the filled states and at the Fermi level depends much on the projection.", "These states are calculated without spin–orbit coupling, which would split Ir 5d."], "caution": "The crystal's structure or ground state is in some doubt; see the notes after the results.", "values": {"filled_shells": {"La 5d": {"electrons_per_atom": 2.1, "centre_eV": -1.42, "lower_mark_eV": -3.4, "upper_mark_eV": -0.2}, "La 4f": {"electrons_per_atom": 0.1, "centre_eV": -1.65, "lower_mark_eV": -3.5, "upper_mark_eV": -0.2}, "Ir 5d": {"electrons_per_atom": 7.9, "centre_eV": -2.94, "lower_mark_eV": -3.5, "upper_mark_eV": -2.5}, "Pd 4d": {"electrons_per_atom": 9.2, "centre_eV": -3.47, "lower_mark_eV": -3.7, "upper_mark_eV": -3.2}}, "states_at_the_fermi_level_per_eV_per_atom": 0.9, "mean_states_per_eV_per_atom_in_ranges_from_the_fermi_level": {"−1.5 to 0 eV": 0.93, "−0.3 to 0 eV": 0.95, "0 to 0.3 eV": 0.97, "0 to 1.5 eV": 1.45}, "shares_at_the_fermi_level_percent": {"La 5d": 75, "La 4f": 8, "Pd 4d": 2, "Ir 5d": 1, "the rest": 14}, "states_at_the_fermi_level_per_eV_per_atom_of_its_element": {"La 5d": 0.93, "La 4f": 0.097, "Ir 5d": 0.14, "Pd 4d": 0.1}}, "structure": {"cell": {"a": 19.152, "b": 4.059, "c": 9.334, "beta": 94.17}, "sites": [["La", "4i", 0.0943, 0, 0.5348], ["La", "4i", 0.1538, 0, 0.9769], ["La", "4i", 0.277, 0, 0.6653], ["La", "4i", 0.4895, 0, 0.7909], ["Ir", "2a", 0, 0, 0], ["Pd", "4i", 0.3313, 0, 0.2607]], "relaxed_in": "r²SCAN", "starting_structure": "a calculated one from the Alexandria database"}, "ground_state": {"method": "r²SCAN", "program": "our DFT code", "energy_above_hull_meV_per_atom": 35, "magnetic_order": "ferromagnetic", "kind_of_order_is_decided_in_this_method": false}, "notes_on_the_results": {"notes": ["Within 1.5 eV of the Fermi level the density of states, per eV and atom and averaged over about 0.1 eV, is highest (2.14) at the upper end of that range. Within 1.5 eV of the Fermi level it is lowest (0.65) at −1.20 eV.", "The remaining notes are on the crystal's structure and ground state.", "The magnetic order is undecided, since the lowest states are too close to rank with confidence. DFT often gives a metal weak moments that the real one lacks, so this one's may not be real."]}, "run_times": {"this_property": ["Our DFT code, r²SCAN single point with density of states (11 atoms, 324 k-points, 2,023-point k-mesh for the density of states, spin-polarised): 6.2 min on 16 vCPUs (AMD EPYC)."]}}